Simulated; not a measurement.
{"formula": "LaFeN3", "space_group": "C2/m", "property": "refractive index and optical absorption", "method": {"name": "r²SCAN by independent particles, moved to HSE06's gap, without excitons, local fields, phonons or spin–orbit coupling", "program": "dft", "known_error": "We have no test on magnets, and in our tests on 54 other crystals with direct gaps over 1.2 eV, it missed the refractive index measured below the gap by 3% on average."}, "notes": ["In a magnet one shift for all transitions is crude, and those within an ion's own shell, which colour many such crystals, are missing. Its magnetic order, with its orbitals, has less symmetry than the given structure, and so adds to any difference between polarisations. Domains, or warmth, would average that part out. r²SCAN misplaces the f levels of La, so the transitions from or to them are unreliable.", "HSE06 can open a false gap in a magnetic chalcogenide, pnictide or intermetallic compound of V, Cr, Fe, Co or Ni that is really a metal, or make a real gap far too wide: in one of our tests three times the measured one.", "The onsets share the error of HSE06's gap. In our tests on 44 magnetic insulators of 3d metals, HSE06 missed the measured gap, mostly an edge of absorption, by 0.7 eV on average, and was usually too wide.", "The remaining notes are on the crystal's structure and ground state.", "r²SCAN can choose the wrong magnetic order, or give one to a crystal that really has none."], "caution": "The crystal's structure or ground state is in some doubt; see the notes after the results.", "values": {"refractive_index_at_long_wavelengths": 3.01, "electronic_permittivity": 9.08, "refractive_index_at_589_nm": 4.11, "refractive_index_at_589_nm_by_polarisation": {"at 10° from a": 3.08, "along b": 3.5, "at 23° from c": 5.39}, "birefringence_at_long_wavelengths": 1.171, "birefringence_at_589_nm": 2.311, "abbe_number": null, "onset_of_direct_absorption_at_1_per_μm_eV": 1.79, "onset_above_band_gap_eV": 0.06, "onset_of_direct_absorption_at_10_per_μm_eV": 2.08, "direct_absorption_at_589_nm_per_μm": 11, "efficiency_of_an_ideal_solar_cell_0.5_μm_thick_by_direct_absorption_percent": 26.1}, "structure": {"cell": {"a": 10.929, "b": 4.007, "c": 7.457, "beta": 102.24}, "sites": [["La", "4i", 0.1747, 0, 0.2867], ["Fe", "4i", 0.4592, 0, 0.3449], ["N", "4i", 0.3491, 0, 0.9558], ["N", "4i", 0.3709, 0, 0.5324], ["N", "4i", 0.3938, 0, 0.116]], "relaxed_in": "r²SCAN", "starting_structure": "a calculated one from the Alexandria database"}, "ground_state": {"method": "r²SCAN", "program": "dft", "energy_above_hull_meV_per_atom": 203, "magnetic_order": "antiferromagnetic"}, "notes_on_the_results": {"notes": ["Every transition is moved up by 0.74 eV, which makes the least direct gap 1.79 eV, as in HSE06. The band gap in HSE06 is 1.74 eV, and without phonons nothing is absorbed between the two.", "The transition across r²SCAN's least direct gap is weak: its Kane energy 2|p|²/m is 0.24 eV, as a mean over polarisations. The first transition at that point whose mean Kane energy is 1 eV or more lies 1.67 eV higher.", "Some polarisation reaches 1 per μm at 1.79 eV, and at 1.88 eV all of them do, a spread of 0.09 eV. The first polarisation lies at 24° from a and the last at 36° from b, 87° apart.", "Up to 9 eV, the mean ε₂, smoothed by 0.1 eV, has peaks of 11 at 2.7 eV, 12 at 3.7 eV and 5.3 at 6.0 eV.", "Light of 589 nm lies above the direct gap, so the index there is the real part of a complex one, which we haven't tested and which can change fast with the wavelength. The mean index doesn't rise from 656 nm to 486, where it is 3.84 and 3.79, so it has no Abbe number.", "Sunlight (AM1.5G) offers 21.4 mA/cm² above the band gap of 1.74 eV, of which a film 500 nm thick on a mirror, with no reflection at its front, absorbs 19.7 by direct transitions. With only the radiative loss of a perfect absorber with that gap, a film's efficiency would be 26.1%.", "The remaining notes are on the crystal's structure and ground state.", "Another structure of this formula, one built by analogy with a form of LaMnN₃, in space group C2/m too but with its atoms arranged differently, lies 38 meV per atom below the crystal.", "Without a U, the gap in r²SCAN of a compound with moments on an open d shell can be several times too narrow."]}, "run_times": {"this_property": ["HSE06 single point with band energies (20 atoms, 24 k-points, bands at 8 k-points, spin-polarised): 67 s on 16 vCPUs (AMD EPYC).", "r²SCAN single point with independent-particle optics (20 atoms, 140 k-points, 218 bands, k·p interpolation between the k-points, spin-polarised): 2.0 min on 16 vCPUs (AMD EPYC).", "r²SCAN single point with independent-particle optics (20 atoms, 140 k-points, 1 k-point for the optics, 95 empty bands, spin-polarised): 70 s on 16 vCPUs (AMD EPYC).", "Together these used 68 vCPU-minutes."]}}